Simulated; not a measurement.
{"formula": "Zr2NbIn", "space_group": "P4/mmm", "property": "electric field gradients and quadrupole couplings", "method": {"name": "r²SCAN", "program": "dft", "known_error": "In our tests on 74 crystals, none a known magnet or with a U, 83 quadrupole couplings lay typically 10% from the measured ones, but small ones can be far off, and in four salts with nearly degenerate d orbitals Fe's Mössbauer splittings were mostly 1.6 to 3 times too large."}, "notes": ["The gradients are for atoms at rest. Vzz is the tensor's principal value of largest size. A coupling is the size of eQVzz/h, for the isotope's tabulated quadrupole moment Q (Stone, IAEA, INDC(NDS)-0833, 2021).", "Spin–orbit coupling is left out, which can move the gradients at and beside In. In our tests it moved some heavy elements' by next to nothing, and Bi's in Bi₂Se₃ by over half.", "The gradients are those of the magnetic state, whose order, uneven filling of the orbitals or slight distortion can give a site a gradient or an asymmetry that the structure's symmetry forbids. Where it makes a site's atoms differ, the largest is given. An NQR line leaves out the hyperfine field of that order, which would split it.", "The remaining notes are on the crystal's structure and ground state.", "r²SCAN can give a metal moments that are too large, or that the real one lacks, and can choose the wrong order."], "caution": "Some of these results are doubtful; see the notes after them.", "structure": {"cell": {"a": 4.576, "c": 4.029}, "sites": [["Zr", "2e", 0, 0.5, 0.5], ["Nb", "1a", 0, 0, 0], ["In", "1c", 0.5, 0.5, 0]], "relaxed_in": "r²SCAN", "starting_structure": "a calculated one from the Alexandria database"}, "values": {"sites": {"Zr": {"Vzz_1e21_V_per_m2": 3.17, "asymmetry": 0.99, "isotope": "91Zr", "quadrupole_coupling_size_MHz": 13.5, "highest_NQR_line_MHz": 3.57}, "Nb": {"Vzz_1e21_V_per_m2": -2.96, "asymmetry": 0.14, "isotope": "93Nb", "quadrupole_coupling_size_MHz": 22.9, "highest_NQR_line_MHz": 3.82}, "In": {"Vzz_1e21_V_per_m2": -1.72, "asymmetry": 0.09, "Vzz_axis": "along c", "isotope": "115In", "quadrupole_coupling_size_MHz": 32.0, "highest_NQR_line_MHz": 5.34}}}, "ground_state": {"method": "r²SCAN", "program": "dft", "energy_above_hull_meV_per_atom": 70, "magnetic_order": "antiferromagnetic"}, "notes_on_the_results": {"notes": ["By Löwdin's projections, In's p orbital along the axis of Vzz holds 0.87 electrons, and the two across it 0.89 each on average. These counts move charge from anions to cations, so they compare only between sites with like neighbours, and to about 0.03 electron. In our tests an imbalance of under 0.2 electron followed the gradient poorly.", "At Zr and Nb, a coarser mesh of k-points may change the gradient by up to a quarter, or by 0.04 × 10²¹ V/m² where it is small.", "Where the asymmetry is near 1, Vzz's sign and axis say little."]}, "run_times": {"this_property": ["r²SCAN single point with electric field gradients, 2 runs (8 atoms, spin-polarised): 67 s (1,134 k-points) and 3.2 min (2,420 k-points) on 16 vCPUs (Intel Xeon).", "r²SCAN single point (8 atoms, 1,458 k-points, spin-polarised): 2.0 min on 16 vCPUs (Intel Xeon).", "Together these used 1.7 vCPU-hours."]}}